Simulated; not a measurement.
{"formula": "Tl3In3SnI8", "space_group": "R-3m", "property": "relaxed structure and formation energy", "method": {"name": "r²SCAN+rVV10", "program": "our DFT code"}, "notes": ["A learned potential took the relaxation's first steps, and DFT finished it. No distortion of lower symmetry was looked for, except any that an order of spins or orbitals brings, so the crystal may be unstable against one.", "The values with spin–orbit coupling rest on a further run, with no atom moved. All the others leave it out. In our tests on six compounds, our DFT code and VASP differed by 0.01 eV per atom on average in the coupling's effect on the formation energy.", "The hull is built from a list of measured and predicted phases of these elements, in the same method. Most of those were relaxed by a learned potential and then loosely by DFT, which in a few left the potential's cell as it was.", "Without spin–orbit coupling, which lowers free atoms of Tl, Pb, Bi and Po, the cohesive energy is too high.", "A label such as I1 counts that element's sites, in the structure's order.", "The formation energy is relative to hcp Tl, fcc In, grey Sn and solid I₂.", "Our list of phases has no other structure of this formula, so none was compared.", "Without spin–orbit coupling, the gap in r²SCAN+rVV10 of a halide of Tl or Pb is typically about 10% too narrow.", "With spin–orbit coupling a gap in r²SCAN+rVV10 is usually too narrow, so it needn't be nearer the real one than the gap without."], "structure": {"cell": {"a": 9.716, "c": 23.943}, "sites": [["Tl", "9d", 0.5, 0, 0.5], ["In", "9e", 0.5, 0, 0], ["Sn", "3a", 0, 0, 0], ["I", "6c", 0, 0, 0.2511], ["I", "18h", 0.1565, 0.8435, 0.0773]], "relaxed_in": "r²SCAN+rVV10", "before_relaxation": {"source": "a calculated one from the Alexandria database", "space_group": "R-3m", "cell": {"a": 9.92, "c": 24.424}, "sites": [["Tl", "9d", 0.5, 0, 0.5], ["In", "9e", 0.5, 0, 0], ["Sn", "3a", 0, 0, 0], ["I", "6c", 0, 0, 0.2511], ["I", "18h", 0.1545, 0.8455, 0.0763]]}}, "values": {"formation_energy_eV_per_atom": -0.555, "energy_above_hull_meV_per_atom": 54, "cohesive_energy_eV_per_atom": 2.56, "band_gap_eV": 1.75, "gap_is_direct": true, "least_direct_gap_eV": 1.75, "density_g_per_cm3": 5.32, "volume_Å3_per_atom": 43.5, "magnetic_order": "none", "formation_energy_with_spin_orbit_eV_per_atom": -0.51, "band_gap_with_spin_orbit_eV": 1.55, "least_direct_gap_with_spin_orbit_eV": 1.55, "dimensions_of_bonding": 3, "is_polar": false, "nearest_neighbours_Å": {"Sn–I": 3.22, "In–I": 3.43, "Tl–I": 3.46}, "neighbours": {"Tl": "6 I at 3.46 Å [TlI₆ octahedron, angles 82 to 98°]", "In": "6 I (2 at 3.43 and 4 at 3.44 Å) [InI₆ octahedron, angles 83 to 97°]", "Sn": "6 I at 3.22 Å [SnI₆ octahedron]", "I1": "3 In at 3.43 Å and 3 Tl at 3.46 Å", "I2": "1 Sn at 3.22 Å, 2 In at 3.44 Å and 2 Tl at 3.46 Å"}, "lowest_mixture_of_other_formulas": [{"formula": "Tl4SnI6", "space_group": "Pbam", "share_of_atoms": 0.489, "formation_energy_eV_per_atom": -0.679, "structure_is_from": "the Materials Project"}, {"formula": "InI", "space_group": "Cmcm", "share_of_atoms": 0.4, "formation_energy_eV_per_atom": -0.522, "structure_is_from": "the Materials Project"}, {"formula": "TlSnI3", "space_group": "Cmcm", "share_of_atoms": 0.111, "formation_energy_eV_per_atom": -0.613, "structure_is_from": "the Materials Project"}], "energy_above_that_mixture_meV_per_atom": 54}, "notes_on_the_results": {"notes": ["Through its 6 I, Tl shares edges with 4 Tl, 4 In and 2 Sn, and corners with 6 In. Through its 6 I, In shares edges with 4 Tl, 4 In and 2 Sn, and corners with 6 Tl. Through its 6 I, Sn shares edges with 6 Tl and 6 In.", "No moments survive from a start with parallel spins.", "The band gap is direct, at Γ."], "on_the_method": {"known_error": "On compounds with a large volume per atom in our tests, it missed measured formation enthalpies by 0.06 eV per atom and volumes by 1.7% on average. Its competing phases and elements may have used any of our builds. Put on one zero, their energies agreed within 0.13 meV per atom in nine of ten, but about one magnetic run in fifty ended in another state."}}, "run_times": {"relaxation_and_ground_state": ["The learned potential PET-MAD, first guess at the structure, which DFT may not use (15 atoms): 8 s on 4 vCPUs (Intel Xeon).", "Our DFT code, r²SCAN+rVV10 single point, 2 runs (15 atoms): 10 s (2×2×2 k-mesh) and 21 s (16 k-points, spin-polarised) on 4 vCPUs (Intel Xeon).", "Our DFT code, r²SCAN+rVV10 relaxation, 2 runs (15 atoms): 16 s (16 k-points, 5 steps) and 22 s (4×4×4 k-mesh, 3 steps) on 16 vCPUs (Intel Xeon).", "Our DFT code, r²SCAN+rVV10 single point with band energies (15 atoms, 16 k-points, bands at 26 k-points): 12 s on 16 vCPUs (Intel Xeon).", "Our DFT code, r²SCAN+rVV10 single point with band energies (15 atoms, 16 k-points, bands at 3 k-points): 13 s on 4 vCPUs (Intel Xeon).", "Our DFT code, r²SCAN+rVV10+SOC single point with band energies, 2 runs (15 atoms, 2×2×2 k-mesh): 12 s (with a search for the band edges over many further k-points) and 19 s (bands at 7 k-points) on 16 vCPUs.", "Together these used 25 vCPU-minutes."]}}